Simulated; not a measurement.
{"formula": "Y2AlS", "space_group": "Cmcm", "property": "electric field gradients and quadrupole couplings", "method": {"name": "r²SCAN", "program": "dft", "known_error": "In our tests on 74 crystals, 83 quadrupole couplings of various elements lay typically 10% from the measured ones, and within 25% four times in five, though small ones can be far off."}, "notes": ["The gradients are for atoms at rest. Vzz is the tensor's principal value of largest size. A coupling is the size of eQVzz/h, for the isotope's tabulated quadrupole moment Q (Stone, IAEA, INDC(NDS)-0833, 2021). A site's number counts its element's sites in the structure's order."], "caution": "Some of these results are doubtful; see the notes after them.", "structure": {"cell": {"a": 4.033, "b": 22.274, "c": 4.114}, "sites": [["Y", "4c", 0, 0.0723, 0.25], ["Y", "4c", 0, 0.3161, 0.25], ["Al", "4c", 0, 0.4623, 0.25], ["S", "4c", 0, 0.194, 0.25]], "relaxed_in": "r²SCAN", "starting_structure": "a calculated one from the Alexandria database"}, "values": {"sites": {"Y1": {"Vzz_1e21_V_per_m2": -0.52, "asymmetry": 0.87}, "Y2": {"Vzz_1e21_V_per_m2": -6.93, "asymmetry": 0.13}, "Al": {"Vzz_1e21_V_per_m2": 0.31, "asymmetry": 0.22, "Vzz_axis": "along a", "isotope": "27Al", "quadrupole_coupling_size_MHz": 1.11, "highest_NQR_line_MHz": 0.329}, "S": {"Vzz_1e21_V_per_m2": -3.34, "asymmetry": 0.17, "isotope": "33S", "quadrupole_coupling_size_MHz": 5.61, "highest_NQR_line_MHz": 2.82}}}, "ground_state": {"method": "r²SCAN", "program": "dft", "energy_above_hull_meV_per_atom": 2, "magnetic_order": "none"}, "notes_on_the_results": {"notes": ["At Al, a coarser mesh of k-points changes the gradient by 14%.", "By Löwdin's projections, Al's p orbital along the axis of Vzz holds 0.85 electrons, and the two across it 0.83 each on average. These counts move charge from anions to cations, so they compare only between sites with like neighbours, and to about 0.03 electron. In our tests an imbalance of under 0.2 electron followed the gradient poorly.", "At Y1, Y2 and S, a coarser mesh of k-points may change the gradient by up to a quarter, or by 0.04 × 10²¹ V/m² where it is small.", "Where the asymmetry is near 1, Vzz's sign and axis say little."]}, "run_times": {"this_property": ["r²SCAN single point with electric field gradients, 2 runs (8 atoms): 11 s (1,404 k-points) and 13 s (2,080 k-points) on 16 vCPUs (AMD EPYC).", "r²SCAN single point (8 atoms, 560 k-points): 23 s on 4 vCPUs (AMD EPYC).", "Together these used 7.9 vCPU-minutes."]}}